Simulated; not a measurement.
{"formula": "LiPb2PaS5", "space_group": "Cmc2_1", "property": "electric field gradients and quadrupole couplings", "method": {"name": "r²SCAN+rVV10", "program": "dft", "known_error": "In our tests on 74 crystals, 83 quadrupole couplings of various elements lay typically 10% from the measured ones, and within 25% four times in five, though small ones can be far off."}, "notes": ["The gradients are for atoms at rest. Vzz is the tensor's principal value of largest size. A coupling is the size of eQVzz/h, for the isotope's tabulated quadrupole moment Q (Stone, IAEA, INDC(NDS)-0833, 2021). A site's number counts its element's sites in the structure's order. The gradients are calculated with harder PAW data than usual, which can change the gradients at elements other than Pa by about a tenth.", "Spin–orbit coupling is left out, which can move the gradients at and beside Pb and Pa. In our tests it moved some heavy elements' by next to nothing, and Bi's in Bi₂Se₃ by over half.", "The remaining notes are on the crystal's structure and ground state.", "Few compounds of Pa have been made, so a missing competing phase is likelier than usual.", "Without spin–orbit coupling, the gap in r²SCAN+rVV10 of a compound of Pb, Bi or Po can be far wider than the real one, as it is in PbTe and Bi₂Te₃.", "With spin–orbit coupling a gap in r²SCAN+rVV10 is usually too narrow, so it needn't be nearer the real one than the gap without."], "caution": "Some of these results are doubtful; see the notes after them.", "structure": {"cell": {"a": 4.037, "b": 17.134, "c": 12.652}, "sites": [["Li", "4a", 0, 0.0557, 0], ["Pb", "4a", 0, 0.3927, 0.1594], ["Pb", "4a", 0, 0.4099, 0.7982], ["Pa", "4a", 0, 0.2838, 0.4313], ["S", "4a", 0, 0.0028, 0.173], ["S", "4a", 0, 0.1314, 0.4548], ["S", "4a", 0, 0.1991, 0.0637], ["S", "4a", 0, 0.2312, 0.7928], ["S", "4a", 0, 0.433, 0.3948]], "relaxed_in": "r²SCAN+rVV10", "starting_structure": "a calculated one from the Alexandria database"}, "values": {"sites": {"Li": {"Vzz_1e21_V_per_m2": 0.105, "asymmetry": 0.96, "isotope": "7Li", "quadrupole_coupling_size_MHz": 0.102, "highest_NQR_line_MHz": 0.058}, "Pb1": {"Vzz_1e21_V_per_m2": 31.4, "asymmetry": 0.17}, "Pb2": {"Vzz_1e21_V_per_m2": 12.6, "asymmetry": 0.02}, "Pa": {"Vzz_1e21_V_per_m2": 24.1, "asymmetry": 0.47, "Vzz_axis": "along c"}, "S1": {"Vzz_1e21_V_per_m2": -7.51, "asymmetry": 0.39, "isotope": "33S", "quadrupole_coupling_size_MHz": 12.6, "highest_NQR_line_MHz": 6.46}, "S2": {"Vzz_1e21_V_per_m2": -4.71, "asymmetry": 0.27, "isotope": "33S", "quadrupole_coupling_size_MHz": 7.9, "highest_NQR_line_MHz": 4.0}, "S3": {"Vzz_1e21_V_per_m2": 1.03, "asymmetry": 0.83, "isotope": "33S", "quadrupole_coupling_size_MHz": 1.73, "highest_NQR_line_MHz": 0.96}, "S4": {"Vzz_1e21_V_per_m2": 1.88, "asymmetry": 0.32, "isotope": "33S", "quadrupole_coupling_size_MHz": 3.16, "highest_NQR_line_MHz": 1.61}, "S5": {"Vzz_1e21_V_per_m2": -3.4, "asymmetry": 0.78, "isotope": "33S", "quadrupole_coupling_size_MHz": 5.71, "highest_NQR_line_MHz": 3.13}}}, "ground_state": {"method": "r²SCAN+rVV10", "program": "dft", "energy_above_hull_meV_per_atom": 23, "magnetic_order": "none"}, "notes_on_the_results": {"notes": ["Where the asymmetry is near 1, Vzz's sign and axis say little."]}, "run_times": {"this_property": ["r²SCAN+rVV10 single point with electric field gradients (18 atoms, 120 k-points, 800 eV cutoff): 1.8 min on 16 vCPUs (Intel Xeon)."]}}